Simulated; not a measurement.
{"formula": "Ag3AuF12", "space_group": "P-1", "property": "electric field gradients and quadrupole couplings", "method": {"name": "r²SCAN", "program": "dft", "known_error": "These runs use the DFT code's usual PAW data, as the ground state did."}, "notes": ["The gradients are for atoms at rest. Vzz is the tensor's principal value of largest size. A coupling is the size of eQVzz/h, for the isotope's tabulated quadrupole moment Q (Stone, IAEA, INDC(NDS)-0833, 2021). A site's number counts its element's sites in the structure's order.", "Spin–orbit coupling is left out, which can move the gradients at and beside Au. In our tests it moved some heavy elements' by next to nothing, and Bi's in Bi₂Se₃ by over half.", "The gradients are those of the magnetic state, whose order, uneven filling of the orbitals or slight distortion can give a site a gradient or an asymmetry that the structure's symmetry forbids. Where it makes a site's atoms differ, the largest is given. An NQR line leaves out the hyperfine field of that order, which would split it.", "The remaining notes are on the crystal's structure and ground state.", "Without a U, r²SCAN can turn an insulating oxide or halide with moments into a metal.", "r²SCAN can give a metal moments that are too large, or that the real one lacks, and can choose the wrong order."], "caution": "Some of these results are doubtful; see the notes after them.", "structure": {"cell": {"a": 5.248, "b": 5.722, "c": 7.834, "alpha": 79.6, "beta": 85.96, "gamma": 87.26}, "sites": [["Ag", "1a", 0, 0, 0], ["Ag", "1b", 0, 0, 0.5], ["Ag", "1e", 0.5, 0.5, 0], ["Au", "1h", 0.5, 0.5, 0.5], ["F", "2i", 0.1063, 0.0031, 0.746], ["F", "2i", 0.1812, 0.6596, 0.0733], ["F", "2i", 0.2272, 0.3475, 0.4152], ["F", "2i", 0.3428, 0.1962, 0.0611], ["F", "2i", 0.2936, 0.5211, 0.7079], ["F", "2i", 0.3629, 0.8093, 0.4026]], "relaxed_in": "r²SCAN", "starting_structure": "a guess, made by putting other elements into another crystal's structure, and relaxing or resizing it with learned potentials"}, "values": {"sites": {"Ag1": {"Vzz_1e21_V_per_m2": -17.7, "asymmetry": 0.94}, "Ag2": {"Vzz_1e21_V_per_m2": 10.6, "asymmetry": 0.19}, "Ag3": {"Vzz_1e21_V_per_m2": -20.6, "asymmetry": 0.15}, "Au": {"Vzz_1e21_V_per_m2": -6.23, "asymmetry": 0.55, "Vzz_axis": "towards a neighbouring F", "isotope": "197Au", "quadrupole_coupling_size_MHz": 82.4, "highest_NQR_line_MHz": 43.3}, "F1": {"Vzz_1e21_V_per_m2": 23.6, "asymmetry": 0.14}, "F2": {"Vzz_1e21_V_per_m2": 20.6, "asymmetry": 0.37}, "F3": {"Vzz_1e21_V_per_m2": 29.0, "asymmetry": 0.09}, "F4": {"Vzz_1e21_V_per_m2": 23.3, "asymmetry": 0.16}, "F5": {"Vzz_1e21_V_per_m2": 29.0, "asymmetry": 0.08}, "F6": {"Vzz_1e21_V_per_m2": 27.7, "asymmetry": 0.19}}}, "ground_state": {"method": "r²SCAN", "program": "dft", "energy_above_hull_meV_per_atom": 0, "magnetic_order": "ferrimagnetic", "kind_of_order_is_decided_in_this_method": false}, "notes_on_the_results": {"notes": ["By Löwdin's projections in the DFT code, Au's d orbitals hold 8.26 electrons, and dxy + dx²−y² − (dxz + dyz)/2 − dz² is +0.01, with z along the axis of Vzz. These counts move charge from anions to cations, so they compare only between sites with like neighbours, and to about 0.03 electron. A positive imbalance makes Vzz more positive, but uneven p orbitals, which aren't counted, often outweigh it.", "The gradient at Au is less sure than the known error says. Those of linear gold(I) were 11 to 38% too small, and those of square-planar gold(III) up to 1.9 mm/s off, most of all where the measured one is near zero.", "At Ag1, Ag2, Ag3, F1, F2, F3, F4, F5 and F6, a coarser mesh of k-points may change the gradient by up to a quarter, or by 0.04 × 10²¹ V/m² where it is small.", "Where the asymmetry is near 1, Vzz's sign and axis say little."]}, "run_times": {"this_property": ["r²SCAN single point with electric field gradients (16 atoms, 840 k-points, spin-polarised): 3.7 min on 16 vCPUs (Intel Xeon).", "r²SCAN single point with electric field gradients on a coarser k-mesh as a check (16 atoms, 420 k-points, spin-polarised): 1.7 min on 16 vCPUs (Intel Xeon).", "r²SCAN single point (16 atoms, 420 k-points, spin-polarised): 2.0 min on 16 vCPUs (AMD EPYC).", "Together these used 2.0 vCPU-hours."]}}